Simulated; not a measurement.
{"formula": "CsMnCr(CN)6", "space_group": "F-43m", "property": "relaxed structure and formation energy", "method": {"name": "r²SCAN", "program": "dft", "known_error": "On compounds other than oxides and halides in our tests, it missed measured formation enthalpies by 0.06 eV per atom and volumes by 1.6% on average. Its competing phases and elements may have used any of our builds. Put on one zero, their energies agreed within 0.13 meV per atom in nine of ten, but about one magnetic run in fifty ended in another state."}, "notes": ["The hull is built from a list of measured and predicted phases of these elements, in the same method. Most of those were relaxed by a learned potential and then loosely by DFT, which in a few left the potential's cell as it was.", "In our tests the cohesive energies of 22 transition metals missed by 0.4 eV per atom on average, and a compound carries its elements' errors in proportion.", "Our list of phases has no other structure of this formula, so none was compared.", "r²SCAN can choose the wrong magnetic order, or give one to a crystal that really has none."], "caution": "Some of these results are doubtful; see the notes after them.", "structure": {"cell": {"a": 10.797}, "sites": [["Cs", "4a", 0, 0, 0], ["Mn", "4c", 0.25, 0.25, 0.25], ["Cr", "4d", 0.75, 0.75, 0.75], ["C", "24g", 0.5609, 0.25, 0.25], ["N", "24g", 0.0466, 0.25, 0.25]], "relaxed_in": "r²SCAN", "before_relaxation": {"source": "a calculated one from the Materials Project", "space_group": "F-43m", "cell": {"a": 10.837}, "sites": [["Cs", "4a", 0, 0, 0], ["Mn", "4c", 0.25, 0.25, 0.25], ["Cr", "4d", 0.75, 0.75, 0.75], ["C", "24g", 0.5615, 0.25, 0.25], ["N", "24g", 0.0468, 0.25, 0.25]]}}, "values": {"formation_energy_eV_per_atom": -0.053, "energy_above_hull_meV_per_atom": 244, "cohesive_energy_eV_per_atom": 5.51, "band_gap_eV": 1.21, "gap_is_direct": true, "least_direct_gap_eV": 1.21, "density_g_per_cm3": 2.09, "volume_Å3_per_atom": 20.97, "magnetic_order": "ferrimagnetic", "kind_of_order_is_decided_in_this_method": true, "net_moment_μB_per_formula_unit": 2.0, "dimensions_of_bonding": 3, "is_polar": false, "nearest_neighbours_Å": {"C–N": 1.16, "Cr–C": 2.04, "Mn–N": 2.2, "Cs–N": 3.85}, "neighbours": {"Cs": "12 N at 3.85 Å and 12 C at 3.87 Å", "Mn": "6 N at 2.20 Å [MnN₆ octahedron]", "Cr": "6 C at 2.04 Å [CrC₆ octahedron]", "C": "1 N at 1.16 Å, 1 Cr at 2.04 Å (N–C–Cr 180°) and 2 Cs at 3.87 Å", "N": "1 C at 1.16 Å, 1 Mn at 2.20 Å (C–N–Mn 180°) and 2 Cs at 3.85 Å"}, "lowest_mixture_of_other_formulas": [{"formula": "CsC2N3", "space_group": "P1", "share_of_atoms": 0.4, "formation_energy_eV_per_atom": -0.25, "structure_is_from": "our own calculations"}, {"formula": "MnCN2", "space_group": "P6_3/mmc", "share_of_atoms": 0.267, "formation_energy_eV_per_atom": -0.31, "structure_is_from": "our own calculations"}, {"formula": "C", "share_of_atoms": 0.2}, {"formula": "CrN", "space_group": "Fm-3m", "share_of_atoms": 0.133, "formation_energy_eV_per_atom": -0.862, "structure_is_from": "the Materials Project"}], "energy_above_that_mixture_meV_per_atom": 244}, "notes_on_the_results": {"notes": ["DFT reaches this structure both by itself and after a learned potential has taken the relaxation's first steps. No distortion of lower symmetry was looked for, except any that an order of spins or orbitals brings, so the crystal may be unstable against one.", "The formation energy is relative to bcc Cs, antiferromagnetic δ-Mn (lower in r²SCAN than its usual form), antiferromagnetic bcc Cr, graphite and N₂ molecules.", "The MnCN₂ in the mixture lies 6 meV per atom below a measured form, which is in space group R-3m (COD 1100721).", "The relaxed crystal is itself among the listed phases, one from the Materials Project, and the Materials Project or the COD lists a sample in its space group.", "The band gap is direct, at L. Both edges of the gap belong to the majority spin.", "Without a U, the gap in r²SCAN of a compound with moments on an open d shell can be several times too narrow."]}, "run_times": {"relaxation_and_ground_state": ["r²SCAN single point, 14 runs (15 atoms): from 12 s (6×6×6 k-mesh, light settings) to 23 s (128 k-points, spin-polarised) on 4 vCPUs, summing to 3.9 min.", "r²SCAN single point, 7 runs (spin-polarised, light settings): from 9 s (30 atoms, 32 k-points) to 41 s (60 atoms, 64 k-points) on 16 vCPUs (AMD EPYC), summing to 2.1 min.", "r²SCAN relaxation, 4 runs (15 atoms, spin-polarised): from 31 s (5×5×5 k-mesh, 4 steps) to 2.0 min (7×7×7 k-mesh, 4 steps) on 16 vCPUs (AMD EPYC), summing to 3.9 min.", "r²SCAN relaxation, 2 runs (15 atoms, 3×3×3 k-mesh, spin-polarised): 20 s (4 steps) and 21 s (5 steps) on 4 vCPUs (AMD EPYC).", "r²SCAN relaxation, 9 runs (15 atoms, spin-polarised): from 9 s (5×5×5 k-mesh, 2 steps) to 18 s (5×5×5 k-mesh, 8 steps) on 16 vCPUs (AMD EPYC), summing to 1.9 min.", "r²SCAN single point, 6 runs (15 atoms, spin-polarised, light settings): from 18 s (4×4×4 k-mesh) to 43 s (6×6×6 k-mesh) on 4 vCPUs (AMD EPYC), summing to 3.0 min.", "r²SCAN single point, 4 runs (spin-polarised, light settings): from 31 s (30 atoms, 108 k-points) to 8.0 min (60 atoms, 54 k-points) on 16 vCPUs (AMD EPYC), summing to 11 min.", "r²SCAN single point with band energies (15 atoms, 5×5×5 k-mesh, bands at 23 k-points, spin-polarised): 12 s on 16 vCPUs (AMD EPYC).", "r²SCAN single point with band energies (15 atoms, 5×5×5 k-mesh, bands at 3 k-points, spin-polarised): 20 s on 4 vCPUs (AMD EPYC).", "Together these used 5.7 vCPU-hours."]}}